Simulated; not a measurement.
{"formula": "AgNO3", "space_group": "R3c", "property": "point defect", "of": {"defect": "Ho on Ag's site"}, "method": {"name": "HSE06 supercell at one k-point, with the atoms held where r²SCAN left them after a search in PBEsol, and corrected for its size, with the 4f electrons of Ho held in the core, as many as Ho³⁺ has", "program": "VASP 6.6.1, with our DFT code for the band gap and the permittivities, and pydefect 0.10.1 for the correction", "known_error": "This sort of defect wasn't checked systematically, but donors' levels deeper than 0.1 eV were 0.3 eV from measured ones on average, and anion vacancies' 0.5 eV; any level at which the 4f shell of Ho gains or loses an electron is missing, and so is any charge that needs one."}, "notes": ["Charges from +2 to 0 were calculated, in a supercell of 60 atoms whose images lie 9.6 Å apart. There, at one mean-value k-point, away from Γ, VASP relaxed twelve defect structures with PBEsol, and then, with r²SCAN, the best at each charge that the defect held. A relaxation stops, often at its first step in the second functional, once it is predicted to gain under 4 meV more in the first or 8 meV in the second, and that gain is counted. One that runs out of steps may have up to 50 meV left. The size correction (after Kumagai and Oba) uses a static permittivity of 7.4 to 7.5 by axis.", "Each charge's spin was chosen at a k-point that splits degenerate levels, and in PBEsol unless another came close there, so a higher one may be the true one. Only the nearest neighbours are listed, so longer bonds may be left out.", "The remaining notes are on the crystal's structure and ground state.", "r²SCAN puts Cu's and Ag's filled d levels too high, so such a compound's gap is typically 0.8 to 1.5 eV too narrow, and can close."], "caution": "Some of these results are doubtful; see the notes after them.", "structure": {"cell": {"a": 5.155, "c": 16.388}, "sites": [["Ag", "6a", 0, 0, 0], ["N", "6a", 0, 0, 0.2246], ["O", "18b", 0.1263, 0.3981, 0.3907]], "relaxed_in": "r²SCAN", "starting_structure": "a calculated one from the Materials Project"}, "values": {"host_band_gap_eV": 3.58, "stable_charges": [2, 1, 0], "further_charges_may_be_stable": true, "transition_levels": [{"charges": "+2/+1", "above_valence_band_eV": 1.87, "below_conduction_band_eV": 1.71}, {"charges": "+1/0", "above_valence_band_eV": null, "below_conduction_band_eV": null}]}, "ground_state": {"method": "r²SCAN", "program": "our DFT code", "energy_above_hull_meV_per_atom": 0, "magnetic_order": "none"}, "notes_on_the_results": {"notes": ["VASP then ran HSE06 on three of the defect's structures and on the perfect cell, with the atoms held. Those are the states that were stable in r²SCAN or might become so, and the hybrid hasn't tested any other charge. The valence-band top is the perfect cell's highest level, moved by r²SCAN's step from its k-point to the true top, and the gap of 3.6 eV is HSE06's by our DFT code.", "A carrier is widely spread in the hybrid. In so small a cell its exchange with itself and the size correction then make its level too deep, so that isn't settled.", "As the Fermi level rises through the gap, the defect's charge goes from +2 to +1, then 0. (+2/+1) lies 1.87 eV above the valence-band top and 1.71 eV below the conduction-band bottom. (+1/0) isn't settled, and came out 3.32 eV above the valence-band top and 0.27 eV below the conduction-band bottom. No negative state was found to be stable in the gap.", "Counting from the valence-band top, the study from r²SCAN's energies, in the same gap, has (+2/+1) at 1.83 eV; (+1/0) at 3.51 eV.", "At a charge of +2, it has 6 O at 2.26 to 2.31 Å, where Ag had 6 O at 2.41 to 2.55 Å. At a charge of +1, with one unpaired electron and 71% of the atoms' spin on one N and one O, it has 7 O at 2.23 to 2.39 Å, where Ag had 6 O at 2.41 to 2.55 Å, and lies 0.4 Å off the site. At a charge of 0, with two unpaired electrons and 48% of the atoms' spin on two N, it has 7 O at 2.20 to 2.40 Å, where Ag had 6 O at 2.41 to 2.55 Å, and lies 0.3 Å off the site.", "At a charge of 0, HSE06 leaves a force of 1.2 eV/Å, net of any in the perfect cell, on an atom, so that state might gain up to some tenths of an eV by relaxing. At a charge of 0 a carrier has a wide orbital, which in so small a cell gains up to 0.17 eV too much by exchange with itself, so it may be bound that much less.", "The 4f electrons of Ho are held in the core, so any band edge, level or trapping that they would bring is left out. No run was made at a negative charge, since the search stops where PBEsol shows no level of the defect's own for more electrons, so such a state isn't ruled out.", "HSE06 often makes so wide a gap too narrow, by a few tenths of an eV or, in the widest, by over 2 eV, so levels may lie further from one edge or both than is given, and one just inside the true gap may be missed.", "Another form of this crystal is 4 meV per atom lower, so this one may be unstable to a distortion that this supercell can't hold."]}, "run_times": {"this_property": ["Our DFT code, r²SCAN single point (10 atoms, 108 k-points): 4 s on 4 vCPUs (AMD EPYC).", "Our DFT code, HSE06 single point with band energies (10 atoms, 108 k-points, bands at 1 k-point): 16 s on 16 vCPUs (AMD EPYC).", "Our DFT code, r²SCAN single point with band energies (10 atoms, 196 k-points, bands at 4 k-points): 11 s on 4 vCPUs (Intel Xeon).", "Our DFT code, r²SCAN DFPT Γ-point phonons, permittivity and Born charges with their ground state (10 atoms, 128 k-points, further k-points of its own for the field's response): 27 s on 4 vCPUs (AMD EPYC 9R45).", "pydefect, finite-size charge corrections, 10 runs: 2 to 3 s each on 4 vCPUs, summing to 24 s.", "Its runs, timed or not, include those on the perfect crystal, and the semilocal search for the defect's structures."]}}